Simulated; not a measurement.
{"series": "Capture at the (+2/+1) level of Ti on a cation's site, in several hosts", "what_changes": "the host", "about": "These values are gathered from the members' own records, and the series may have further members that aren't given here. A pair of members is compared in the methods that have both. The methods disagree on it if two put it in opposite orders, each by more than any stated margin, and it's otherwise too close to tell if one is within that margin. Signs are counted likewise. A percentage is null where the mean size is within the margin. Agreement between methods doesn't show that they're right.", "quantities": [{"quantity": "the level above the valence band, in eV", "methods_and_checks": ["DFT, in supercells of 120 to 224 sites, with the screened hybrid HSE06, r²SCAN with 1/ε∞ of exact exchange (DD-r²SCAN), the middle-range hybrid HISS and plain r²SCAN. Each has its own band edges and its own curves, along the line between the two charges' minima. A small v is a vacancy. HSE06's levels passed their lab check, missing 55 measured ones, mostly in Si, Ge and GaN, by 0.13 eV on average (10% of the gap), while HISS's and r²SCAN's failed it. HSE06's differences within a host missed by 0.14 eV, nearly their own mean size, its only three in oxides were about 0.4 eV too shallow, and no gate oxide or silicon nitride was checked."], "members": [{"member": "Ti_Zn in zinc-blende ZnSe", "HSE06": 0.3, "DD-r²SCAN": 0.46, "HISS": 0.07, "r²SCAN": 0.32}, {"member": "Ti_Zn in zinc-blende ZnS", "HSE06": 0.63, "DD-r²SCAN": 0.81, "HISS": 0.47, "r²SCAN": 0.53}, {"member": "Ti_La in hexagonal La₂O₃", "note": "Its own record has further notes. It's outside the gap in r²SCAN.", "HSE06": 0.57, "HISS": 1.13, "r²SCAN": -0.07}, {"member": "Ti_Zr in monoclinic ZrO₂", "note": "Its own record has further notes. The search for starts, in HSE06 or r²SCAN, met a state well under its own lowest Ti_Zr(+2), at this charge or another, in which the host had rearranged further or another defect had formed. That state wasn't taken as a start. The search for starts, in HSE06 or r²SCAN, met a state well under its own lowest Ti_Zr(+1), at this charge or another, in which the host had rearranged further or another defect had formed. That state wasn't taken as a start.", "HSE06": 0.27, "DD-r²SCAN": 0.67, "HISS": 0.77}, {"member": "Ti_Hf in Hf₀.₅Zr₀.₅O₂ in hafnia's polar orthorhombic form, with Hf and Zr in alternate (001) planes", "note": "Its own record has further notes. It's outside the gap in r²SCAN. The search for starts, in HSE06 or r²SCAN, met a state well under its own lowest Ti_Hf(+2), at this charge or another, in which the host had rearranged further or another defect had formed. That state wasn't taken as a start. The search for starts, in HSE06 or r²SCAN, met a state well under its own lowest Ti_Hf(+1), at this charge or another, in which the host had rearranged further or another defect had formed. That state wasn't taken as a start.", "HSE06": 0.44, "DD-r²SCAN": 0.82, "r²SCAN": -0.24}, {"member": "Ti_Y in bixbyite Y₂O₃", "note": "It lies on site 2 of Y's 2 kinds (6 O at a mean 2.28 Å in the crystal). Its own record has further notes. It's outside the gap in r²SCAN.", "HSE06": 0.4, "DD-r²SCAN": 1.12, "HISS": 0.9, "r²SCAN": -0.29}, {"member": "Ti_Hf in polar orthorhombic HfO₂", "note": "Its own record has further notes. It's outside the gap in r²SCAN. The search for starts, in HSE06 or r²SCAN, met a state well under its own lowest Ti_Hf(+2), at this charge or another, in which the host had rearranged further or another defect had formed. That state wasn't taken as a start. The search for starts, in HSE06 or r²SCAN, met a state well under its own lowest Ti_Hf(+1), at this charge or another, in which the host had rearranged further or another defect had formed. That state wasn't taken as a start.", "HSE06": 0.43, "DD-r²SCAN": 0.86, "r²SCAN": -0.24}, {"member": "Ti_Mg in rock-salt MgO", "note": "Its own record has further notes.", "HSE06": 3.07, "DD-r²SCAN": 3.81, "HISS": 3.29, "r²SCAN": 2.59}]}, {"quantity": "the mean of the two charges' relaxation energies, in eV", "methods_and_checks": ["DFT, in supercells of 120 to 224 sites, with the screened hybrid HSE06, r²SCAN with 1/ε∞ of exact exchange (DD-r²SCAN), the middle-range hybrid HISS and plain r²SCAN. Each has its own band edges and its own curves, along the line between the two charges' minima. A small v is a vacancy. These missed their lab check: 20 in HSE06, mostly in GaN, were too large by 0.17 eV on average (53% of their mean), as an offset and not a factor, though changes within a host were good to 28%."], "members": [{"member": "Ti_Zn in zinc-blende ZnSe", "HSE06": 0.4, "DD-r²SCAN": 0.4, "HISS": 0.47, "r²SCAN": 0.32}, {"member": "Ti_Zn in zinc-blende ZnS", "HSE06": 0.49, "DD-r²SCAN": 0.51, "HISS": 0.58, "r²SCAN": 0.4}, {"member": "Ti_La in hexagonal La₂O₃", "note": "Its own record has further notes. HSE06's and r²SCAN's rest on an extended curve.", "HSE06": 1.07, "DD-r²SCAN": 1.12, "HISS": 1.18}, {"member": "Ti_Zr in monoclinic ZrO₂", "note": "Its own record has further notes. HSE06's, DD-r²SCAN's and HISS's rest on an extended curve.", "HSE06": 1.34, "DD-r²SCAN": 1.23, "HISS": 1.41}, {"member": "Ti_Hf in Hf₀.₅Zr₀.₅O₂ in hafnia's polar orthorhombic form, with Hf and Zr in alternate (001) planes", "note": "Its own record has further notes. HSE06's, DD-r²SCAN's and r²SCAN's rest on an extended curve.", "HSE06": 1.22, "DD-r²SCAN": 1.33, "HISS": 1.46}, {"member": "Ti_Y in bixbyite Y₂O₃", "note": "It lies on site 2 of Y's 2 kinds (6 O at a mean 2.28 Å in the crystal). Its own record has further notes. HSE06's, DD-r²SCAN's, HISS's and r²SCAN's rest on an extended curve.", "HSE06": 1.27, "DD-r²SCAN": 1.5, "HISS": 1.59}, {"member": "Ti_Hf in polar orthorhombic HfO₂", "note": "Its own record has further notes. HSE06's, DD-r²SCAN's and r²SCAN's rest on an extended curve.", "HSE06": 1.21, "DD-r²SCAN": 1.34, "HISS": 1.46, "r²SCAN": 0.86}, {"member": "Ti_Mg in rock-salt MgO", "note": "Its own record has further notes.", "HSE06": 1.3, "DD-r²SCAN": 1.4, "HISS": 1.4, "r²SCAN": 1.22}]}, {"quantity": "the classical barrier to capturing an electron, in eV, where the level is in the gap and the curves give one under 2.5", "methods_and_checks": ["DFT, in supercells of 120 to 224 sites, with the screened hybrid HSE06, r²SCAN with 1/ε∞ of exact exchange (DD-r²SCAN), the middle-range hybrid HISS and plain r²SCAN. Each has its own band edges and its own curves, along the line between the two charges' minima. A small v is a vacancy. These missed their lab check: half of 16 in HSE06 were 0.12 to 2.3 eV where the measured activation energy is under 0.09, so a high one doesn't show that the real capture is slow."], "members": [{"member": "Ti_Zn in zinc-blende ZnSe", "note": "HSE06's rests on an extended curve."}, {"member": "Ti_Zn in zinc-blende ZnS", "note": "HSE06's is over 2.5. r²SCAN's rests on an extended curve."}, {"member": "Ti_La in hexagonal La₂O₃", "note": "Its own record has further notes. HSE06's is over 2.5."}, {"member": "Ti_Zr in monoclinic ZrO₂", "note": "Its own record has further notes. HSE06's rests on an extended curve."}, {"member": "Ti_Hf in Hf₀.₅Zr₀.₅O₂ in hafnia's polar orthorhombic form, with Hf and Zr in alternate (001) planes", "note": "Its own record has further notes. HSE06's is over 2.5."}, {"member": "Ti_Y in bixbyite Y₂O₃", "note": "It lies on site 2 of Y's 2 kinds (6 O at a mean 2.28 Å in the crystal). Its own record has further notes. HSE06's is over 2.5."}, {"member": "Ti_Hf in polar orthorhombic HfO₂", "note": "Its own record has further notes. HSE06's is over 2.5."}, {"member": "Ti_Mg in rock-salt MgO", "note": "Its own record has further notes. HSE06's, DD-r²SCAN's, HISS's and r²SCAN's rest on an extended curve."}]}, {"quantity": "the classical barrier to capturing a hole, in eV, where the level is in the gap and the curves give one under 2.5", "methods_and_checks": ["DFT, in supercells of 120 to 224 sites, with the screened hybrid HSE06, r²SCAN with 1/ε∞ of exact exchange (DD-r²SCAN), the middle-range hybrid HISS and plain r²SCAN. Each has its own band edges and its own curves, along the line between the two charges' minima. A small v is a vacancy. These missed their lab check: half of 16 in HSE06 were 0.12 to 2.3 eV where the measured activation energy is under 0.09, so a high one doesn't show that the real capture is slow."], "members": [{"member": "Ti_Zn in zinc-blende ZnSe", "HSE06": 0.01, "DD-r²SCAN": 0.0, "HISS": 0.09, "r²SCAN": 0.0}, {"member": "Ti_Zn in zinc-blende ZnS", "HSE06": 0.01, "DD-r²SCAN": 0.05, "HISS": 0.0, "r²SCAN": 0.02}, {"member": "Ti_La in hexagonal La₂O₃", "note": "Its own record has further notes. HSE06's and DD-r²SCAN's rest on an extended curve.", "HSE06": 0.05, "DD-r²SCAN": 0.0, "HISS": 0.0}, {"member": "Ti_Zr in monoclinic ZrO₂", "note": "Its own record has further notes. HSE06's, DD-r²SCAN's and HISS's rest on an extended curve.", "DD-r²SCAN": 0.06, "HISS": 0.07}, {"member": "Ti_Hf in Hf₀.₅Zr₀.₅O₂ in hafnia's polar orthorhombic form, with Hf and Zr in alternate (001) planes", "note": "Its own record has further notes. DD-r²SCAN's rests on an extended curve.", "DD-r²SCAN": 0.05, "HISS": 0.05}, {"member": "Ti_Y in bixbyite Y₂O₃", "note": "It lies on site 2 of Y's 2 kinds (6 O at a mean 2.28 Å in the crystal). Its own record has further notes. DD-r²SCAN's rests on an extended curve.", "DD-r²SCAN": 0.03}, {"member": "Ti_Hf in polar orthorhombic HfO₂", "note": "Its own record has further notes. DD-r²SCAN's rests on an extended curve.", "DD-r²SCAN": 0.04, "HISS": 0.05}, {"member": "Ti_Mg in rock-salt MgO", "note": "Its own record has further notes."}]}]}